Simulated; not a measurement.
{"formula": "YSc3O6", "space_group": "Ia-3", "property": "point defect", "of": {"defect": "Sc on Y's site"}, "method": {"name": "HSE06 supercell at one k-point, with the atoms relaxed from where r²SCAN left them after a search in PBEsol, and corrected for its size, with r²SCAN's changes of energy in a larger supercell of 160 atoms", "program": "VASP 6.6.1, with our DFT code for the band gap and the permittivities, and pydefect 0.10.1 for the correction", "known_error": "This sort of defect wasn't checked systematically, but donors' levels deeper than 0.1 eV were 0.3 eV from measured ones on average, and anion vacancies' 0.5 eV; those tests had no larger supercell and no relaxation in the hybrid."}, "notes": ["An electron that might trap itself beside it wasn't sought.", "The remaining notes are on the crystal's structure and ground state.", "The gap in r²SCAN is typically 20 to 30% too narrow, by our tests."], "caution": "Some of these results are doubtful; see the notes after them.", "values": {"stable_charges": null, "transition_levels": null}, "structure": {"cell": {"a": 10.032}, "sites": [["Y", "8a", 0, 0, 0], ["Sc", "24d", 0.2804, 0, 0.25], ["O", "48e", 0.1022, 0.1484, 0.6318]], "relaxed_in": "r²SCAN", "starting_structure": "an ordered model of a disordered alloy, made by putting other elements into a structure from the Materials Project or the Crystallography Open Database and relaxing it with the learned potential PET-OMat"}, "ground_state": {"method": "r²SCAN", "program": "our DFT code", "energy_above_hull_meV_per_atom": 33, "magnetic_order": "none"}, "notes_on_the_results": {"notes": ["Charges from +2 to −2 were calculated, in a supercell of 80 atoms whose images lie 10.0 Å apart. There, at one mean-value k-point, away from Γ, VASP relaxed 20 defect structures with PBEsol, and then, with r²SCAN, the best at each charge that the defect held. A relaxation stops, often at its first step in the second functional, once it is predicted to gain under 4 meV more in the first or 8 meV in the second, and that gain is counted. One that runs out of steps may have up to 50 meV left. The size correction (after Kumagai and Oba) uses a static permittivity of 17.1.", "VASP then relaxed the perfect cell and three of the defect's structures in HSE06, on the same lattice. The perfect cell's atoms moved by up to 0.01 Å, which gained 0.01 eV, and the defect's structures were given the same moves beforehand. The valence-band top is the perfect cell's highest level, moved by r²SCAN's step from its k-point to the true top. The gap of 5.43 eV is HSE06's by our DFT code on r²SCAN's structure, plus the 0.02 eV by which relaxing widened it at the cell's k-point.", "With r²SCAN, VASP also relaxed the states that are stable or nearly so in a larger supercell, of 160 atoms whose images lie 14.2 Å apart, and corrected them likewise. That changed their energies by +0.03 eV at +2, −0.01 eV at +1 and +0.01 eV at 0. HSE06 wasn't run in that cell, and its energies at those charges are given the same changes.", "Its levels in HSE06 aren't settled, since the study in r²SCAN, with self-interaction taken out, traps a hole on it, and the hybrid binds it less than that study does, and by under 0.6 eV if at all, starting from a structure from that study.", "Counting from the valence-band top, the study from r²SCAN's energies, in HSE06's gap of 5.41 eV on r²SCAN's structure, has (+1/0) at 0.48 eV. That study's energy at a charge of +1 isn't plain r²SCAN's, whose self-interaction tends to spread a carrier. The trapped hole's energy is taken from its orbital, as calculated in the same structure without that carrier. Not all of that study's levels are settled.", "These further numbers aren't settled. By HSE06's own states, at +2, +1 and 0, (+2/+1) lies 0.26 eV above the valence-band top, and (+1/0) lies 0.27 eV above the valence-band top."]}, "run_times": {"this_property": ["Our DFT code, r²SCAN single point (40 atoms, 3×3×3 k-mesh): 6 s on 16 vCPUs (AMD EPYC).", "Our DFT code, HSE06 single point with band energies (40 atoms, 3×3×3 k-mesh, bands at 4 k-points): 2.9 min on 16 vCPUs (AMD EPYC).", "Our DFT code, r²SCAN single point with band energies (40 atoms, 32 k-points, bands at 4 k-points): 40 s on 4 vCPUs (Intel Xeon Platinum 8259CL).", "Our DFT code, r²SCAN DFPT Γ-point phonons, permittivity and Born charges with their ground state (40 atoms, 3×3×3 k-mesh, further k-points of its own for the field's response): 1.7 min on 16 vCPUs (AMD EPYC).", "pydefect, finite-size charge corrections, 25 runs: 2 to 5 s each on 4 vCPUs (AMD EPYC), summing to 80 s.", "Its runs, timed or not, include those on the perfect crystal, and the semilocal search for the defect's structures."]}}